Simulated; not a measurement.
{"formula": "Ru5Al6", "space_group": "Immm", "property": "Bader charges", "method": {"name": "r²SCAN, with Bader's analysis of the density", "program": "our DFT code", "known_error": "In our tests on over 100 crystals, our DFT code's and VASP's mean charges of an element differed by 0.01 e in the median, and by about 0.3 e at most, in perchlorates, where our DFT code's match a calculation with all the electrons."}, "notes": ["Sites are numbered by element in the order of the structure's list, and are given only where an element's atoms differ by 0.05 e or more.", "A Bader charge is not an oxidation state: in a salt it's usually smaller, and in an alloy it also counts how the atoms share the space.", "Our own script averages the atoms' charges, and gives any maximum of the density on a bond between two like atoms of a non-metal or metalloid to those atoms.", "Electrons between the atoms, as in an electride, count as an atom's unless the density has a maximum there."], "values": {"mean_charges_e": {"Ru": -2.34, "Al": 1.95}, "charges_of_unlike_sites_e": {"Ru1": -2.44, "Ru2": -2.42, "Ru3": -2.21, "Al1": 1.92, "Al2": 1.97}, "mean_basin_volumes_Å3": {"Ru": 24.1, "Al": 6.1}}, "structure": {"cell": {"a": 4.177, "b": 6.014, "c": 12.475}, "sites": [["Ru", "2a", 0, 0, 0], ["Ru", "4i", 0, 0, 0.3388], ["Ru", "4j", 0.5, 0, 0.1669], ["Al", "4h", 0, 0.2546, 0.5], ["Al", "8l", 0, 0.2482, 0.1668]], "relaxed_in": "r²SCAN", "starting_structure": "a calculated one from the Alexandria database"}, "ground_state": {"method": "r²SCAN", "program": "our DFT code", "energy_above_hull_meV_per_atom": 108, "magnetic_order": "none"}, "run_times": {"this_property": ["Our DFT code, r²SCAN single point with Bader charges (11 atoms, 512 k-points): 34 s on 4 vCPUs (Intel Xeon)."]}}